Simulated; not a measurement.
{"property": "core-level binding energies and their shifts (XPS)", "surface": "hydroxylated monoclinic HfO₂(-111), with 2.3 terminal OH and 2.3 bridging OH per nm²", "species": "SiMe3Cl (chlorotrimethylsilane), adsorbed whole. Its Cl is bonded to 1 Hf of the surface.", "structure_from": "r²SCAN+rVV10 in our DFT code relaxed it, after a search with a learned potential. It's the lowest structure found in which the adsorbate stays whole, but the search also met a lower product of a reaction. In that functional it lies at -0.85 eV from the clean slab and the free adsorbate.", "series": ["Core levels after adsorption of trimethylsilyl compounds, Me3SiX, on hydroxylated monoclinic HfO₂(-111), with 2.3 terminal OH and 2.3 bridging OH per nm², changing the group X", "Core levels after adsorption of the methylchlorosilanes on hydroxylated monoclinic HfO₂(-111), with 2.3 terminal OH and 2.3 bridging OH per nm², changing the number of Cl", "Core levels after adsorption of SiMe3Cl on hydroxylated crystalline oxides, changing the oxide", "Core levels after adsorption of SiMe3Cl on hydroxylated HfO₂, changing its form and face", "Core levels after adsorption of SiMe3Cl on the metals, nitrides and oxides that meet in selective deposition, changing the surface", "Core levels after adsorption of SiMe3Cl on monoclinic HfO₂(-111), changing how the surface is ended"], "slab": "The slab was cut from the bulk crystal, with 3 trilayers, of which the lowest is held. Water was split on it, at places that were sought with the learned potential PET-MAD and ranked in r²SCAN+rVV10. Its back has the same ending, which is held too. Here its cell has 21 H, 78 O, 36 Hf, Si, 3 C and Cl in all, on 1.31 nm², which makes 0.76 of the added species per nm². A terminal OH can lean over to bridge two Hf at almost no change of energy, so an adsorbate can move it. On the like face of ZrO₂ every OH is bridging.", "definition": "A binding energy is the energy that takes one electron out of that atom's core shell, with the other electrons relaxed and the nuclei held, as in the main line of an X-ray photoelectron spectrum (XPS). It counts from the clean face's vacuum level, with the substrate's own lines held where they are on the clean face, as spectra are aligned in practice. A measured spectrum counts from the sample's Fermi level, and so lies several eV lower, so it's the distances between the lines here, the substrate's included, that compare with one. A shift is this line less the other, so that a positive one is a higher binding energy. Its initial-state part is the change in the depth of the shell's Kohn–Sham level without a hole, and its final-state part is the rest, which is negative where the hole is better screened. Satellites, multiplets and vibrations are left out.", "method": "Plane-wave PAW DFT in VASP 6.6.1, in r²SCAN, HSE06 and PBEsol, all on that one structure, with a cutoff of 450 eV, real-space projectors, Gaussian smearing of 0.05 eV, the Γ point, and the Coulomb kernel cut off across the vacuum. The PAW files are H, O, Hf_sv_GW, Si_GW, C and Cl_GW. Each energy is the difference of two self-consistent total energies, with and without the hole (ΔSCF). The hole is spherical and has no spin, and the rest of the core is frozen. The runs have no spin. The electron leaves the slab. Our own classical correction turns the thin slab, with a hole in every cell, into a thick solid with one hole. It treats the hole as a charge in a layered dielectric (after Komsa and Pasquarello, Phys. Rev. Lett. 110, 095505, 2013), whose permittivity is the slab's own answer to a field in r²SCAN. With a hole the bands' fillings are held, with few or no empty bands, so VASP's warnings of too few bands and of their order are expected. The energy is minimised until a step gains under 3 meV, or for at most 16 steps (twice, if those still gain over 30), in PBEsol from the ground state's orbitals, and then in each other functional from the last one's. That aims at the state which grows out of the ground state, though where the hole pulls an empty level down, electrons can drift into it. Charges are Bader's, from critic2, and count the hole's own. They're only a rough guide to a shift, since a hole makes its atom's basin swell, and the border between two atoms of one element moves easily. So a species' gain of Bader electrons overstates what the hole draws from the slab, most of all where its atom is bonded to the surface. A bond here is a distance within about 0.4 Å of the sum of two covalent radii.", "scale": "The calculation gives only differences, so each functional is made to match one measured line of each element, which no shift depends on: Si 2p3/2 at 107.1 eV in SiH4 gas (our estimate from the 107.3 eV that Ozaki et al., 2016 give for Si 2p, which we take for the doublet's centre); Cl 2p3/2 at 207.39 eV in HCl gas (as given by Beach, 1985); C 1s at 290.84 eV in CH4 gas (as given by Wang and Chong, 2025); Hf 4f7/2 at 14.2 eV from the Fermi level in hafnium (as given by the X-Ray Data Booklet), with HSE06 made to match r²SCAN on HfCl4 gas instead; O 1s at 539.9 eV in H2O gas (as given by Ozaki et al., 2016). ", "known_errors": "Our lab check was on OH, water and small molecules on oxides, half of them on TiO₂. r²SCAN missed 14 measured shifts between two lines of one element in one sample by 0.30 eV on average, or 11% of their mean size (HSE06 by 0.31 eV and PBEsol by 0.29 eV), and by 1.1 at most, and had the right sign in 14 of the 14 of 0.2 eV or more. It missed 4 distances between lines of unlike elements by 0.34 eV on average, or 0.16% (HSE06 by 0.26 eV and PBEsol by 0.53 eV), and by 0.5 at most. That met our own marks. It had no case like this one, with such a species on this sort of substrate, so these values' errors may be larger. A transition metal's own line in a compound is less sure: r²SCAN missed 6 measured shifts of Ti, Cr, Fe and Co between gases by 0.45 eV on average, or 18% (HSE06 by 0.30 eV). The scale of Hf is set in a metallic crystal, and carries over to other materials less well. On such scales r²SCAN's binding energies of gases were off from measurements by -0.1 to +0.1 eV for Sn, -1.2 to -0.3 eV for Ti, -1.1 to -0.3 eV for Cr, +0.3 to +0.4 eV for Fe and +0.2 to +0.9 eV for Co (at most 0.3%), and no other element was tested. A distance between such a line and another element's has that error too, and shifts between like compounds should be surer. On the molecules by which we chose the PAW files, r²SCAN's shifts differed on average from those of all-electron PySCF, whose whole core relaxes, by 0.18 eV for Si (7%; 6 molecules; 0.11 eV in the final-state part alone), 0.09 eV for Cl (3%; 7 molecules; 0.03 eV in the final-state part alone), 0.05 eV for C (1%; 10 molecules; 0.03 eV in the final-state part alone), 0.04 eV for Hf (2%; 3 molecules; 0.25 eV in the final-state part alone) and 0.03 eV for O (2%; 8 molecules; 0.05 eV in the final-state part alone). In tests on a few insulators and semiconductors, a line moved by 0.03 eV on average and 0.16 at most with the holes twice as far apart, at the same coverage (21 holes, in PBEsol); by 0.03 eV on average and 0.10 at most with a thicker slab (9 holes, in PBEsol); by 0.01 eV on average and 0.08 at most with a finer k-mesh (15 holes, in PBEsol); by 0.03 eV on average and 0.13 at most with a cutoff of 600 eV and exact projectors (9 holes, in r²SCAN). Between our thin slabs of one compound, the distance of the substrate's own lines from each other varies by up to about 0.4 eV (0.7 in SrTiO₃). No shift of a surface species from a free molecule was checked against measurements, and such a one also has the error of the face's vacuum level. The lines are for this coverage, and include the field of the species in the other cells. In three PBEsol tests outside metals, a quarter of the coverage moved a line by 0.14 to 0.37 eV, or 14 to 27% of the species' change to the vacuum level. A line also depends on its structure: bonds 0.02 Å shorter moved one molecule's Hf 4f by 0.22 eV.", "substrate": {"about": "Its own lines are of a hole on one atom near the clean slab's middle, which is only 5 Å under its outermost atoms, moved by their initial-state shifts to the mean of that element's atoms there.", "binding_energy_eV": {"Hf 4f7/2": {"r²SCAN": 21.33, "HSE06": 21.31, "PBEsol": 20.97}, "O 1s": {"r²SCAN": 535.2, "HSE06": 535.2, "PBEsol": 535.35}}, "standard_deviation_of_those_atoms'_levels_in_r²SCAN_eV": {"Hf": 0.05, "O": 0.21}, "electronic_permittivity_in_the_slab's_middle_in_r²SCAN": 4.5, "change_of_the_vacuum_level_from_the_clean_face's_in_r²SCAN_eV": -0.67}, "lines": [{"line": "Si 2p3/2", "atom": "Si1", "which_is": "Si in SiMe3Cl, bonded to 3 C and Cl", "atoms_like_it_with_itself": 1, "bond_lengths_ang": {"C": [1.85, 1.85, 1.86], "Cl": [2.14]}, "height_over_the_clean_face's_outermost_heavy_atom_ang": 2.3, "binding_energy_eV": {"r²SCAN": 106.77, "HSE06": 106.82, "PBEsol": 106.68}, "shifts": [{"from": "free SiMe3Cl's Si bonded to 3 C and Cl", "eV": {"r²SCAN": -0.15, "HSE06": -0.13, "PBEsol": -0.21}, "initial-state_part_in_r²SCAN_eV": 0.87, "final-state_part_in_r²SCAN_eV": -1.02}], "in_r²SCAN": {"bader_charge_without_and_with_the_hole_e": [2.79, 1.86], "species'_gain_of_bader_electrons_with_the_hole": 0.1, "correction_for_the_hole's_images_already_included_eV": 2.95}}, {"line": "Cl 2p3/2", "atom": "Cl2", "which_is": "Cl in SiMe3Cl, bonded to Si, and to Hf of the surface", "atoms_like_it_with_itself": 1, "bond_lengths_ang": {"Si": [2.14], "surface Hf": [2.85]}, "height_over_the_clean_face's_outermost_heavy_atom_ang": 1.2, "binding_energy_eV": {"r²SCAN": 205.27, "HSE06": 205.26, "PBEsol": 205.2}, "shifts": [{"from": "free SiMe3Cl's Cl bonded to Si", "eV": {"r²SCAN": -0.05, "HSE06": -0.04, "PBEsol": -0.12}, "initial-state_part_in_r²SCAN_eV": 1.3, "final-state_part_in_r²SCAN_eV": -1.35}], "in_r²SCAN": {"bader_charge_without_and_with_the_hole_e": [-0.76, -0.02], "species'_gain_of_bader_electrons_with_the_hole": 0.11, "correction_for_the_hole's_images_already_included_eV": 2.8}}, {"line": "C 1s", "atom": "C3", "which_is": "C in SiMe3Cl, bonded to 3 H and Si", "atoms_like_it_with_itself": 3, "bond_lengths_ang": {"H": [1.09, 1.09, 1.09], "Si": [1.85]}, "height_over_the_clean_face's_outermost_heavy_atom_ang": 1.4, "binding_energy_eV": {"r²SCAN": 289.53, "HSE06": 289.57, "PBEsol": 289.51}, "shifts": [{"from": "free SiMe3Cl's C bonded to 3 H and Si", "eV": {"r²SCAN": -0.62, "HSE06": -0.6, "PBEsol": -0.68}, "initial-state_part_in_r²SCAN_eV": 0.63, "final-state_part_in_r²SCAN_eV": -1.25}], "in_r²SCAN": {"bader_charge_without_and_with_the_hole_e": [-0.79, -1.44], "species'_gain_of_bader_electrons_with_the_hole": 0.08, "range_of_the_like_atoms'_initial-state_shifts_from_this_one_eV": [-0.05, 0.08], "correction_for_the_hole's_images_already_included_eV": 2.82}}, {"line": "Hf 4f7/2", "atom": "Hf4", "which_is": "surface Hf bonded to 6 O, and to Cl of the species", "atoms_like_it_with_itself": 1, "bond_lengths_ang": {"O": [2.03, 2.05, 2.14, 2.15, 2.17, 2.24], "species Cl": [2.85]}, "height_over_the_clean_face's_outermost_heavy_atom_ang": -1.6, "binding_energy_eV": {"r²SCAN": 21.62, "HSE06": 21.63, "PBEsol": 21.24}, "shifts": [{"from": "the substrate's own line", "eV": {"r²SCAN": 0.29, "HSE06": 0.32, "PBEsol": 0.27}, "initial-state_part_in_r²SCAN_eV": 0.23, "final-state_part_in_r²SCAN_eV": 0.06}], "in_r²SCAN": {"bader_charge_without_and_with_the_hole_e": [2.65, 2.79], "correction_for_the_hole's_images_already_included_eV": 2.4}}], "agreement_of_the_functionals": {"shifts_whose_sign_they_agree_on": 3, "shifts_whose_sign_they_disagree_on": 0, "other_shifts_within_0.1_eV_of_zero_in_one_or_more": 1, "their_mean_span": "0.08 eV, or 27% of the shifts' mean size"}, "clean_face's_top_atoms'_binding_energies_in_r²SCAN_eV": ["Hf bonded to 7 O, 1.9 Å deep: 21.28", "Hf bonded to 7 O, 2.2 Å deep: 21.59", "Hf bonded to 6 O, 1.9 Å deep: 21.52"], "structure": {"about": "In Å, with z along the outward normal. The atoms with lines are numbered, and the rest of the species and the slab's nearest atoms follow.", "cell_ang": [[11.87, 0.0, 0.0], [-4.945, 11.033, 0.0], [0.0, 0.0, 26.0]], "atoms": ["Si1 0.00 0.00 0.00", "Cl2 -0.94 1.54 -1.15", "C3 -0.10 -1.61 -0.91", "Hf4 -0.27 1.50 -3.92", "C -1.03 -0.02 1.55", "H -0.66 -0.78 2.24", "H -1.00 0.95 2.06", "H -2.07 -0.25 1.32", "C 1.74 0.53 0.33", "H 2.15 -0.07 1.15", "H 2.37 0.39 -0.55", "H 1.79 1.58 0.63", "H 0.50 -1.56 -1.82", "H 0.33 -2.40 -0.28", "H -1.13 -1.90 -1.14", "O 0.72 0.58 -5.43", "O 0.99 3.09 -4.25", "O -2.06 1.56 -5.09", "O 1.48 0.71 -2.94", "O -1.21 -0.44 -3.69", "H -2.79 -0.55 -1.75", "O -1.35 3.41 -3.48", "H 1.98 1.48 -2.55", "O 1.24 -1.88 -4.04", "Hf -0.78 -2.44 -4.23", "O -3.57 -0.61 -2.31", "H 3.54 2.97 -1.79", "O -2.90 6.75 -2.29", "O 2.72 3.02 -2.29", "O -2.01 -3.99 -3.45", "Hf 2.47 -0.29 -4.54", "Hf -3.27 -0.05 -4.24", "Hf -0.11 4.93 -4.23", "Hf -3.14 3.39 -4.53", "H -4.33 -2.19 -2.53", "H -2.08 6.68 -1.79", "O 4.27 -0.31 -3.46", "O -0.38 2.12 -7.42"]}, "run_times": ["the ground state of a slab in VASP, in PBEsol and then r²SCAN and then HSE06, with its answer to a field (140 atoms): 4,627 s on 16 vCPUs (AMD EPYC).", "a core hole of a slab in VASP, in PBEsol and then r²SCAN and then HSE06, 4 runs (140 atoms): 2,024 to 3,461 s each on 16 vCPUs (AMD EPYC, Intel Xeon)."]}